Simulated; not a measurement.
{"material": "Ruddlesden–Popper Sr₅Ti₄O₁₃ with 1 Hf for Ti in 2 formula units, stress-free", "wanted": "its permittivity, soft modes and gap, as a capacitor's dielectric", "series": ["Ruddlesden–Popper Sr₅Ti₄O₁₃ with 1 M for Ti in 2 formula units, stress-free: M changes", "Ruddlesden–Popper Sr₅Ti₄O₁₃ with n times 1 Hf for Ti, in the lowest arrangement found, stress-free: the share changes"], "method": "Plane-wave PAW DFT in VASP 6.6.1 (a patched build, r10), at 0 K and without spin, in a neutral periodic cell, Sr₁₀Ti₇HfO₂₆. It has a cutoff of 600 eV, mostly the GW potentials, a correction for Pulay stress, and 16 k-points, moved a quarter of a step off Γ. The learned potential PET-MAD relaxed all 2 distinct arrangements of the added and missing atoms. It then searched for distortions from 35 shaken starts, and PBEsol relaxed its lowest 2 minima and went on from the lowest. Each functional relaxed the atoms and the lattice itself, and went on downhill wherever a vibration at Γ was unstable, alone or with a strain, whose stiffness was taken from the learned potential. So only distortions with this cell's period were tried. Force constants are by central differences: along all 129 directions in PBEsol, and along the soft and polar ones (27 in r²SCAN+rVV10 and 27 in the LDA) in the others, with PBEsol's between the rest. Optical permittivities and Born charges are by perturbation theory, which VASP doesn't have for meta-GGAs. So each permittivity that is labelled r²SCAN+rVV10 has that functional's structure and forces, but PBEsol's optical part and Born charges on that structure. For fields of 1 MV/cm, the atoms are relaxed at fixed strain under the field's forces on their zero-field Born charges, with the symmetry that the field leaves. Gaps are on a finer mesh through Γ. A hybrid's is for the r²SCAN+rVV10 structure, as PBEsol's gap there plus the hybrid's change from it on a coarse mesh. The dielectric-dependent hybrid is PBE0 with its share of exact exchange set to 1 over PBEsol's mean optical permittivity there.", "definitions": "Permittivities are relative and at fixed strain, for one domain with classical ions at 0 K, and have no part from moving walls, hopping defects or carriers. a, b and c are the conventional axes of the ideal Ruddlesden–Popper structure, as this cell deforms them. Where it shears them, values along a, b and c are along the three perpendicular directions that lie nearest to them. A mean is a third of the trace. A numerical range is for every force constant being 0.1 eV/Å² stiffer or softer, and a permittivity is given as over a value where a direction that carries a dipole is too flat to resolve. The permittivity between two fields is the change in electric displacement over the change in field, each applied to the relaxed cell. An axis's soft mode is the lowest transverse vibration that gives at least a tenth of the ions' permittivity along it, or else the one that gives most. Where several give about a tenth, a slight change in the forces can change which that is. A negative frequency is an imaginary one. A polar distortion is one that allows a polarisation which the ions on their ideal sites wouldn't, and may be only a dopant's off-centring. Shifts are from the nearest ideal sites, less the anions' mean shift. Their polarisation has no part from the electrons, and includes that of the atoms that move around a dopant or vacancy, which isn't ferroelectricity. Space groups hold within 0.012 Å, and coordinations are Hoppe's effective ones. A cell's framework is the bonds of the cations on Ti's sites, up to 1.3 times each one's mean length. The cell counts as its phase while it keeps most of the ideal framework's bonds, gains few others, and keeps roughly its shape, so it may be tilted, distorted, or rebuilt around a dopant.", "known_errors": ["Against measurements, where the first method is judged by marks that were set beforehand. In these checks alone, a cell with any polar distortion counts as having a 1/ε of 0, since none of the measured crystals is ferroelectric.", "1/ε of titanates and KTaO₃ at room temperature, in r²SCAN+rVV10, PBEsol and the LDA: 5 values are off by a mean 46%, 61% and 32%, or with signs −43%, −61% and −12% (mark 20%). That misses. Scored again afterwards, with each polar cell's own permittivity: 5 values are off by a mean 36%, 42% and 32%, or with signs −33%, −41% and −12%.", "1/ε of rutile, titanates and BaZrO₃ under 50 K, in r²SCAN+rVV10, PBEsol and the LDA: 6 values are off by a mean 32%, 49% and 31%, or with signs −27%, −49% and −2.7% (mark 20%). That misses.", "1/ε between undoped oxides or their axes, in r²SCAN+rVV10, PBEsol and the LDA: 20 changes are off by 23%, 24% and 26% of their mean size (mark 50%); the sign is right in 20, 20 and 20 of 20 (mark 80%). That passes. Scored again afterwards, with each polar cell's own permittivity: 20 changes are off by 24%, 26% and 26% of their mean size; the sign is right in 20, 19 and 20 of 20.", "1/ε with doping or alloying, in rutile, perovskites and MgO, where Al in rutile has only a sign, in r²SCAN+rVV10, PBEsol and the LDA: 7 changes are off by 132%, 122% and 136% of their mean size (mark 50%); the sign is right in 8, 5 and 7 of 10 (mark 80%). That misses. Scored again afterwards, with each polar cell's own permittivity: 7 changes are off by 62%, 72% and 63% of their mean size; the sign is right in 8, 6 and 7 of 10.", "Whether a crystal, alloy or strained film is ferroelectric when cold, in r²SCAN+rVV10, PBEsol and the LDA: it's right in 17, 15 and 17 of 19 (mark 80%). That passes.", "SrTiO₃'s permittivity between ±1 MV/cm at room temperature, from a fit that is probably extrapolated, and which of two directions in rutile a field lowers more, in r²SCAN+rVV10, PBEsol and the LDA: 1 value is off by 39%, 54% and 17%, or with signs 39%, 54% and 17% (mark 30%); the sign is right in 1, 1 and 1 of 1 (mark 100%). That misses.", "Undoped oxides' soft modes at room temperature, in r²SCAN+rVV10, PBEsol and the LDA: 11 values are off by a mean 17%, 27% and 15%, or with signs −14%, −27% and −9% (mark 15%). That misses.", "Undoped oxides' lattice constants at room temperature, in r²SCAN+rVV10, PBEsol and the LDA: 12 values are off by a mean 0.2%, 0.3% and 1.2%, or with signs −0.2%, −0.3% and −1.2% (mark 0.5%). That passes.", "Undoped oxides' optical permittivity, which for the first method is PBEsol's on its structure, in r²SCAN+rVV10, PBEsol and the LDA: 7 values are off by a mean 15%, 16% and 15%, or with signs 15%, 16% and 15% (mark 10%). That misses.", "Undoped oxides' gaps, mostly optical ones, in HSE06, the dielectric-dependent hybrid, r²SCAN+rVV10, PBEsol and the LDA: 18 values are off by a mean 8%, 6%, 29%, 42% and 40%, or with signs −2.6%, 3.0%, −29%, −42% and −40% (mark 10%); 11 changes are off by 38%, 20%, 38%, 48% and 43% of their mean size (mark 50%); the sign is right in 10, 11, 10, 9 and 10 of 11 (mark 80%). That passes.", "A ferroelectric cell's permittivity is that of one frozen domain. So a dopant or strain that makes it more polar can lower it here, and yet raise it at room temperature, by bringing the Curie point nearer. No such permittivity has a check against measurements.", "A finer k-mesh moved a soft mode's force constant by up to 0.1 eV/Å² in rutile, anatase and SrTiO₃, which is about 3% of a permittivity of 100, and 30% of one of 1,000. Equivalent axes can differ by as much. Four cases were repeated whole on finer meshes, which moved their gaps by under 1%.", "In the first 63 repeats in Quantum ESPRESSO, with other potentials, PBEsol's 1/ε differed by a median 3%. Soft crystals differed more: KTaO₃'s permittivity was about 330 here and 2,500 there, and BaO's 109 and 75.", "A doped cell is one arrangement, and not an average over them. So the arrangement, and the cell's shape, can decide the sign of a change, and of a trend with the share.", "The learned potential slightly favours polar forms. Of the first 135 cells that were searched again from another seed, two ended lower, by 1 and 4 meV per formula unit. "], "doubts": ["Some of these results are doubtful; see the notes after them."], "static_permittivity_along_a_b_c": {"r²SCAN+rVV10": [496, 476, 53.8], "PBEsol": [327, 344, 57.8], "LDA": [222, 229, 47.1]}, "mean_static_permittivity": {"r²SCAN+rVV10": 342, "PBEsol": 243, "LDA": 166}, "principal_static_permittivities": {"r²SCAN+rVV10": [53.8, 459, 510], "PBEsol": [57.8, 282, 390], "LDA": [47.1, 220, 231]}, "optical_permittivity_along_a_b_c": {"PBEsol on the r²SCAN+rVV10 structure": [5.63, 5.63, 5.47], "PBEsol": [5.61, 5.61, 5.47], "LDA": [5.64, 5.64, 5.49]}, "along b (the most polarisable axis in PBEsol)": {"static_permittivity's_numerical_range": {"r²SCAN+rVV10": [354, 860], "PBEsol": [282, 488], "LDA": [194, "no upper bound"]}, "permittivity_between_fields_of_±1_MV_per_cm": {"r²SCAN+rVV10": 139, "PBEsol": 161, "LDA": 126}, "polarisation_gained_in_each_field_uC_per_cm2": {"r²SCAN+rVV10": [12.26, 12.26], "PBEsol": [11.58, 16.77], "LDA": [11.08, 11.08]}, "energy_stored_in_each_field_J_per_cm3": {"r²SCAN+rVV10": [4.54, 4.54], "PBEsol": [4.54, 4.56], "LDA": [4.57, 4.57]}}, "soft_mode_along_a_b_c_per_cm": {"r²SCAN+rVV10": [35, 36, 118], "PBEsol": [37, 37, 206], "LDA": [77, 77, 196]}, "its_share_of_the_ions'_permittivity": {"r²SCAN+rVV10": [0.5, 0.52, 0.12], "PBEsol": [0.13, 0.13, 0.19], "LDA": [0.13, 0.13, 0.18]}, "the_cell's_lowest_and_highest_optical_vibration_per_cm": {"PBEsol": [31, 829]}, "gap_eV": {"r²SCAN+rVV10": 2.24, "PBEsol": 1.85, "LDA": 1.86, "HSE06": 3.38, "dielectric-dependent hybrid": 3.46}, "dielectric-dependent_hybrid's_share_of_exact_exchange": 0.179, "space_group": {"r²SCAN+rVV10": "C2, barely polar", "PBEsol": "P1, with a polar distortion", "LDA": "C2, barely polar"}, "a_b_c_A": {"r²SCAN+rVV10": [3.907, 3.907, 36.177], "PBEsol": [3.902, 3.902, 36.095], "LDA": [3.863, 3.863, 35.796]}, "angles_deg": {"r²SCAN+rVV10": [90.0, 90.0, 90.0], "PBEsol": [90.0, 90.0, 90.0], "LDA": [90.0, 90.0, 90.0]}, "volume_per_formula_unit_A3": {"r²SCAN+rVV10": 276.17, "PBEsol": 274.82, "LDA": 267.15}, "mean_polar_shift_of_Ti_along_a_b_c_A": {"r²SCAN+rVV10": [0.0, 0.0, 0.002], "PBEsol": [-0.013, 0.013, 0.003], "LDA": [0.0, 0.0, 0.001]}, "polarisation_of_the_ions'_shifts_by_formal_charges_uC_per_cm2": {"r²SCAN+rVV10": 0.7, "PBEsol": 2.5, "LDA": 0.5}, "mean_angle_at_the_anions_that_join_octahedra_deg": {"r²SCAN+rVV10": 174.1, "PBEsol": 172.6, "LDA": 172.7}, "what_explains_them_in_r²SCAN+rVV10": {"by_element": {"Sr": {"mean_bond_A": 2.707, "shortest_bond_A": 2.465, "coordination": 10.2, "largest_shift_A": 0.1, "mean_PBEsol_born_charge_along_a_b_c_e": [2.46, 2.46, 2.67]}, "Ti": {"mean_bond_A": 1.955, "shortest_bond_A": 1.926, "coordination": 6.0, "largest_shift_A": 0.12, "mean_PBEsol_born_charge_along_a_b_c_e": [7.01, 7.02, 6.26]}, "Hf": {"mean_bond_A": 2.053, "shortest_bond_A": 2.05, "coordination": 6.0, "largest_shift_A": 0.01, "mean_PBEsol_born_charge_along_a_b_c_e": [6.43, 6.42, 6.16]}, "O": {"largest_shift_A": 0.39, "mean_PBEsol_born_charge_along_a_b_c_e": [-3.08, -3.08, -2.95]}}, "framework's_bonds": {"ideal": 48, "lost": 0, "new": 0}, "valence_edge": {"over_the_mean_potential_at_the_oxygen_cores_eV": 122.06, "elements'_shares": {"O": 0.98}}, "conduction_edge": {"over_the_mean_potential_at_the_oxygen_cores_eV": 124.3, "elements'_shares": {"Ti": 0.95}}}, "changes": {"from": "Ruddlesden–Popper Sr₅Ti₄O₁₃, stress-free", "1000 over the mean static permittivity": {"r²SCAN+rVV10": 0.4, "PBEsol": 3.0, "LDA": 1.2, "methods_agree_on_the_sign": "yes"}, "the permittivity between fields of ±1 MV/cm along the most polarisable axis": {"r²SCAN+rVV10": -28.0, "PBEsol": -30.0, "LDA": -24.0, "methods_agree_on_the_sign": "yes"}, "the gap, in eV": {"r²SCAN+rVV10": -0.01, "PBEsol": 0.01, "LDA": 0.02, "HSE06": 0.0, "dielectric-dependent hybrid": 0.07, "methods_agree_on_the_sign": "too close to tell"}}, "r²SCAN+rVV10_structure": {"cell_A": [[3.907, 3.907, 0.0], [3.907, -3.907, 0.0], [-1.954, -1.954, -18.088]], "fractional_positions": {"Sr": "0.2123 0.5000 0.4247; 0.1088 0.5000 0.2177; 0.0027 0.5000 0.0055; 0.7125 0.0000 0.4251; 0.2861 0.0000 0.5722; 0.6089 0.0000 0.2178; 0.3892 0.0000 0.7784; 0.5027 0.0000 0.0055; 0.7863 0.5000 0.5725; 0.8892 0.5000 0.7784", "Ti": "0.3342 0.5000 0.6684; 0.1639 0.0000 0.3279; 0.8349 0.0000 0.6697; 0.0550 0.0000 0.1100; 0.9451 0.0000 0.8902; 0.6646 0.5000 0.3292; 0.5565 0.5000 0.1129", "Hf": "0.4456 0.5000 0.8913", "O": "0.0891 0.2461 0.6709; 0.0815 0.7463 0.6709; 0.1386 0.2918 0.8913; 0.2375 0.8070 0.8913; 0.2807 0.5000 0.5614; 0.3887 0.5000 0.7774; 0.4123 0.2516 0.3268; 0.5894 0.2537 0.6709; 0.3177 0.2380 0.1117; 0.6538 0.1930 0.8913; 0.2179 0.0000 0.4359; 0.7811 0.0000 0.5622; 0.1096 0.0000 0.2192; 0.8903 0.0000 0.7806; 0.0012 0.0000 0.0025; 0.4150 0.7511 0.3268; 0.5818 0.7539 0.6709; 0.2939 0.7382 0.1117; 0.7527 0.7082 0.8913; 0.9145 0.7484 0.3268; 0.9117 0.2489 0.3268; 0.7941 0.7620 0.1117; 0.8178 0.2618 0.1117; 0.7181 0.5000 0.4363; 0.6097 0.5000 0.2194; 0.5025 0.5000 0.0050"}}, "notes_on_the_results": {"doubts": ["In r²SCAN+rVV10, PBEsol and the LDA a vibration that carries a dipole is so soft that the static permittivity along b (the most polarisable axis in PBEsol) is uncertain by more than 20%.", "The cell has a polar distortion in PBEsol but not in r²SCAN+rVV10 and the LDA, so their static permittivities may lie on opposite sides of a polar instability.", "In PBEsol a field of 1 MV/cm seems to switch the cell to another polarisation or form, which may even lie slightly lower, so the permittivity between the fields includes that jump, and may not be reversible.", "In PBEsol the cell is polar, so its permittivity may be a frozen ferroelectric's, and far from that at room temperature."]}, "run_times": ["a search with the learned potential PET-MAD (44 atoms): 250 s on 16 vCPUs (Intel Xeon).", "PBEsol relaxation in VASP, 3 runs (44 atoms): 906 to 1,220 s each on 32 vCPUs (AMD EPYC, Intel Xeon).", "PBEsol forces on displaced atoms in VASP, 43 runs (44 atoms): 1,003 to 3,294 s each on 32 vCPUs (AMD EPYC, Intel Xeon).", "a relaxation in VASP, with no result as it passed its time limit, 2 runs: 7,204 s each on 32 vCPUs (AMD EPYC, Intel Xeon).", "r²SCAN+rVV10 relaxation in VASP (44 atoms): 5,246 s on 32 vCPUs (AMD EPYC).", "PBEsol permittivity and Born charges by perturbation theory in VASP, 2 runs (44 atoms): 5,636 to 8,380 s each on 32 vCPUs (AMD EPYC, Intel Xeon).", "r²SCAN+rVV10 forces on displaced atoms in VASP, 24 runs (44 atoms): 913 to 2,530 s each on 32 vCPUs (AMD EPYC, Intel Xeon).", "r²SCAN+rVV10 relaxation under constant forces in VASP, 3 runs (44 atoms): 1,359 to 3,023 s each on 32 vCPUs (AMD EPYC, Intel Xeon).", "r²SCAN+rVV10 levels on a fine mesh in VASP (44 atoms): 816 s on 32 vCPUs (AMD EPYC).", "PBEsol relaxation under constant forces in VASP, 6 runs (44 atoms): 1,077 to 1,952 s each on 32 vCPUs (AMD EPYC, Intel Xeon).", "PBEsol levels on a fine mesh in VASP, 2 runs (44 atoms): 261 to 342 s each on 32 vCPUs (Intel Xeon).", "LDA relaxation in VASP, 4 runs (44 atoms): 836 to 2,573 s each on 32 vCPUs (AMD EPYC).", "LDA forces on displaced atoms in VASP, 9 runs (44 atoms): 610 to 2,666 s each on 32 vCPUs (AMD EPYC, Intel Xeon).", "LDA permittivity and Born charges by perturbation theory in VASP (44 atoms): 5,684 s on 32 vCPUs (Intel Xeon).", "LDA relaxation under constant forces in VASP (44 atoms): 1,332 s on 32 vCPUs (AMD EPYC).", "LDA levels on a fine mesh in VASP (44 atoms): 374 s on 32 vCPUs (Intel Xeon).", "HSE06 single point in VASP (44 atoms): 5,152 s on 32 vCPUs (Intel Xeon).", "dielectric-dependent hybrid single point in VASP (44 atoms): 5,903 s on 32 vCPUs (Intel Xeon)."]}